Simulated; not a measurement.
{"formula": "Sr2Ga3Al", "space_group": "Fmmm", "property": "optical response and colour of a metal", "method": {"name": "r²SCAN", "program": "dft", "known_error": "In our tests on 21 metals, its reflectance near 633 nm missed the measured one by 4 percentage points in the median, but by 19 to 28 in copper, TiN and AuAl₂, and in an earlier test by 38 in VN."}, "notes": ["The spectrum is that of independent particles, without local fields or spin–orbit coupling. The free electrons' damping isn't calculated, but taken as 0.1 eV. The transitions between bands are smeared by 0.1 eV, and their lifetimes, which would smooth peaks and dips, are left out.", "A reflectance is a flat surface's at normal incidence, and the colour is that of its mirror reflection in daylight. They and ε are means over polarisations. The film is free-standing and has that mean ε, and the sunlight is AM1.5G. The sphere is far smaller than the wavelength, and a value for a range is a mean over photon energy. The dip is the lowest clear local minimum from 390 to 750 nm, and its place is only rough.", "The lowest plasmon is taken as the first energy at which ε₁ rises through zero with an ε₂ under 2, or under 5 if that zero is sharp. The strongest peak of energy loss can lie far higher. Over 8 eV ε₁ often grazes zero, so the plasmon can be many eV wide, and another zero could have counted. Its energy hasn't been tested against measurement."], "values": {"unscreened_plasma_energy_of_free_electrons_eV": 3.73, "least_unscreened_plasma_energy_over_polarisations_eV": 2.65, "polarisation_of_plasmon_and_onset": "along a", "lowest_plasmon_eV": 11.65, "interband_onset_eV": null, "reflectance_percent": {"450 nm": 38, "550 nm": 37, "633 nm": 53, "650 nm": 53}, "permittivity_at_633_nm": {"ε1": -3.1, "ε2": 13}, "dip_in_reflectance": {"wavelength_nm": 520, "reflectance_percent": 30}, "interband_ε2": {"0.5 eV": 17, "0.75 eV": 20, "1 eV": 16, "1.25 eV": 11, "1.5 eV": 19, "2 eV": 12, "3 eV": 16, "5 eV": 6.0}, "plasmonic_quality_−ε1/ε2_at_633_nm": 0.23, "colour_CIELAB": {"L*": 69, "a*": 17, "b*": 3, "C*": 17}, "sunlight_absorbed_by_an_opaque_piece_percent": 52, "daylight_through_a_10_nm_film_percent": 46, "width_of_hyperbolic_range_eV": 0.0, "absorption_of_a_small_sphere_in_water_um2_per_um3": {"400 to 700 nm": 16, "700 to 1350 nm": 5.2}, "mean_interband_ε2_from_800_to_2500_nm": 16}, "structure": {"cell": {"a": 8.7, "b": 9.624, "c": 15.055}, "sites": [["Sr", "8f", 0.25, 0.25, 0.25], ["Sr", "8h", 0, 0.2467, 0], ["Ga", "8i", 0, 0, 0.1657], ["Ga", "16n", 0.2486, 0, 0.0827], ["Al", "8i", 0, 0, 0.3336]], "relaxed_in": "r²SCAN", "starting_structure": "a calculated one from the Alexandria database"}, "ground_state": {"method": "r²SCAN", "program": "dft", "energy_above_hull_meV_per_atom": 3, "magnetic_order": "none"}, "notes_on_the_results": {"notes": ["The free electrons' plasma energy is 3.73 eV (4.2 along a, 2.6 along b and 4.2 along c). The plasmon is given for light polarised along a, where the crystal conducts best. That polarisation's ε₁ first rises through zero at 1.26 eV, but with an ε₂ of 16 that is too damped to count as a plasmon. The lowest zero that is sharp, or has little loss, is the plasmon at 11.65 eV. By axis, the lowest plasmons are: none under 8 eV (a zero at 1.26 eV is too damped) along a, 0.78 eV along b and none under 8 eV (a zero at 1.26 eV is too damped) along c.", "Up to 8 eV, the mean ε₂ of the transitions between bands has local peaks of 20 at 0.7 eV, 20 at 1.6 eV and 16 at 3.0 eV. For light polarised along a, the ε₂ of the transitions between bands is already over 1 at 0.3 eV, the lowest energy that is looked at, so no onset is given. A clear window, in which it stays under 1 just above the plasmon, is looked for only where the plasmon lies under 5 eV.", "At 633 nm, by axis, ε is −6.7 + 15i along a, 4.8 + 11i along b and −7.3 + 15i along c. Depending on the polarisation, it reflects 60% along a, 38% along b and 61% along c, a contrast of 22 points by the unrounded values.", "Between 0.5 and 5 eV, a small sphere of it in water absorbs with its most prominent peak at 2.23 eV, where its cross-section for each volume is 26 μm² per μm³ and ε is −1.7 + 7.1i for the polarisation that absorbs most. By 5 eV that cross-section has risen further, to 100. The sphere's plasmon needs ε₁ near −3.5 and a small ε₂.", "From 2.98 eV to 4.98 eV, ε₁ is negative for one polarisation and positive for another, and that is the widest of several such stretches. But to count as hyperbolic it has to be larger in size than ε₂ in both, and no such range is 0.05 eV wide. Within that stretch it comes nearest at 3.66 eV, where ε is −6.3 + 9.2i along a, 6.4 + 9.3i along b and −5.9 + 9.3i along c."]}, "run_times": {"this_property": ["r²SCAN single point with independent-particle optics (12 atoms, 180 k-points, 171 bands, k·p interpolation between the k-points): 4.6 min on 4 vCPUs (AMD EPYC)."]}}